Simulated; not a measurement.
{"formula": "C15H15BrO3", "space_group": "P2_1", "property": "effective masses", "method": {"name": "r²SCAN+rVV10 without spin–orbit coupling or phonons, as the bare bands' conductivity masses, averaged over each edge's carriers at 300 K", "program": "The DFT code and BoltzTraP2 26.3.1"}, "notes": ["A carrier's mass is the harmonic mean over directions.", "The distance to the next band is the least at one k-point, among the states within 0.1 eV of the edge.", "A density-of-states mass gives the effective density of states at 300 K, and can lie under the conductivity mass where a band isn't parabolic.", "Values are capped at 50 mₑ. A heavier mass is only rough, and the interpolation's noise can make it far too light.", "Coordinates of k are in the reciprocal axes of the conventional cell.", "The remaining notes are on the crystal's structure and ground state.", "In a crystal of molecules, the gap in r²SCAN+rVV10 was typically 35 to 45% narrower than by G₀W₀ in our tests."], "values": {"electron_mass_mₑ": 9.5, "electron_masses_by_direction_mₑ": {"along b": 3.8, "along a": 19, "normal to the ab plane": "over 50"}, "electron_density_of_states_mass_mₑ": 11, "effective_density_of_conduction_states_at_300_K_per_cm3": 8.6e+20, "conduction_bottom_at": "near k = (0.49, 0.43, −0.22)", "distance_to_the_next_conduction_band_eV": 0.0, "hole_mass_mₑ": 30, "hole_masses_by_direction_mₑ": {"along b": 12, "along a": "over 50", "normal to the ab plane": "over 50"}, "hole_density_of_states_mass_mₑ": 19, "effective_density_of_valence_states_at_300_K_per_cm3": 2.2e+21, "valence_top_at": "near k = (0.28, 0.43, 0.21)", "distance_to_the_next_valence_band_eV": 0.0}, "structure": {"cell": {"a": 7.756, "b": 5.857, "c": 15.084, "beta": 101.72}, "sites": [["C", "2a", 0.0276, 0, 0.187], ["C", "2a", 0.1745, 0.7785, 0.0349], ["C", "2a", 0.1963, 0.2361, 0.8021], ["C", "2a", 0.1878, 0.9896, 0.4698], ["C", "2a", 0.2095, 0.013, 0.381], ["C", "2a", 0.2189, 0.0193, 0.179], ["C", "2a", 0.235, 0.9648, 0.0812], ["C", "2a", 0.2582, 0.7996, 0.5194], ["C", "2a", 0.2948, 0.2641, 0.1948], ["C", "2a", 0.3043, 0.8506, 0.3426], ["C", "2a", 0.3352, 0.8622, 0.2479], ["C", "2a", 0.3307, 0.1588, 0.0466], ["C", "2a", 0.3519, 0.6346, 0.4826], ["C", "2a", 0.3762, 0.6634, 0.3948], ["C", "2a", 0.4251, 0.2827, 0.1316], ["H", "2a", 0.1036, 0.6462, 0.0627], ["H", "2a", 0.1167, 0.1177, 0.4998], ["H", "2a", 0.153, 0.1615, 0.3431], ["H", "2a", 0.1861, 0.3852, 0.1762], ["H", "2a", 0.1937, 0.7554, 0.9662], ["H", "2a", 0.2139, 0.0533, 0.8118], ["H", "2a", 0.2153, 0.2863, 0.7353], ["H", "2a", 0.2871, 0.331, 0.8534], ["H", "2a", 0.2333, 0.274, 0.0064], ["H", "2a", 0.3565, 0.2952, 0.2653], ["H", "2a", 0.4057, 0.4876, 0.5222], ["H", "2a", 0.4174, 0.0995, 0.0026], ["H", "2a", 0.4555, 0.4603, 0.1199], ["H", "2a", 0.4525, 0.5407, 0.3653], ["H", "2a", 0.4519, 0.6951, 0.839], ["O", "2a", 0.0168, 0.2807, 0.8094], ["O", "2a", 0.0729, 0.6578, 0.8114], ["O", "2a", 0.4549, 0.7539, 0.2278], ["Br", "2a", 0.228, 0.7632, 0.6401]], "relaxed_in": "r²SCAN+rVV10", "starting_structure": "a measured one from the Crystallography Open Database"}, "ground_state": {"method": "r²SCAN+rVV10", "program": "dft", "energy_above_hull_meV_per_atom": 219, "magnetic_order": "none"}, "notes_on_the_results": {"notes": ["Electrons, whose edge lies at a point near k = (0.49, 0.43, −0.22): 3.80 mₑ along b, 18.6 along a and 4400 normal to the ab plane, with a harmonic mean of 9.46. Their density-of-states mass, with all bands and valleys, is 10.5 mₑ. At the edge's own wavevector, the next band lies 0.04 eV higher. Among the states within 0.1 eV of the edge, that vertical distance falls to zero.", "The valence band comes within 0.02 eV of its top at a point near k = (0.49, 0.43, −0.22) too.", "Holes, whose edge lies at a point near k = (0.28, 0.43, 0.21): 11.8 mₑ along b, 73 along a and 1000 normal to the ab plane, with a harmonic mean of 30.1. Their band comes within 0.02 eV of that edge at a point near k = (0.49, 0.43, −0.22), where the gap counts as direct. Their density-of-states mass, with all bands and valleys, is 19.5 mₑ. At the edge's own wavevector, the next band lies 0.02 eV lower. Among the states within 0.1 eV of the edge, that vertical distance falls to zero."], "on_the_method": {"known_error": "We have no test on crystals of molecules or on bands as narrow as its electrons' and holes', whose masses depend strongly on the functional, and whose real carriers often hop as small polarons."}}, "run_times": {"this_property": ["r²SCAN+rVV10 single point with band energies, 6 runs (68 atoms, 18 k-points): from 18 s (bands at 2 k-points) to 4.5 min (bands at 320 k-points) on 16 vCPUs, summing to 13 min.", "BoltzTraP2, band interpolation and Boltzmann transport (68 atoms, 7 bands, 273 irreducible k-points): 4 s on 4 vCPUs (AMD EPYC).", "Together these used 3.4 vCPU-hours."]}}